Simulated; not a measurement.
{"material": "amorphous SiO₂/largely crystalline HfO₂ with an oxide layer of Sr, at 3.6×10¹⁴ cations/cm²", "family": "thinner and thicker dipole layers between amorphous silica and largely crystalline hafnia", "design": {"dopant": "Sr", "codopant": null, "share": 50, "cations": 4}, "added_cations_1e14_per_cm2": {"Sr": 3.63}, "method": "Learned potentials made this structure. NEP89 quenched the two films, and PET-MAD relaxed them, and then, with every mass set to 25 u, melted the middle of the stack at 5000 K, held it at 3200 K for 4.5 ps, cooled it to 1400 K in 9 ps and then to 100 K, and relaxed it. r²SCAN at 500 eV (PAW, Γ point, dipole correction) then relaxed it for up to 12 steps, towards 0.12 eV/Å. Atoms tagged 0 stayed where the potentials put them, and those tagged 2 moved as one body. The undoped stacks' and crystalline oxides' values were calculated beforehand in the DFT code, with the same PAW files. A threshold shift is the vacuum step of a blank, which is the same stack with a layer of HfO₂, less this stack's. The blank's layer has as many cations as this one. What HSE06 adds to the blank is taken from a blank with eight. No cell was tested for whether bonds still join the silica to the hafnia.", "check_against_measurements": "At this dose the method failed its check. With La, Al and Y, mean shifts from the blank were 0.165 V off, where predicting no shift gives 0.166, though the three came out in the measured order. From the stack with no layer, which wasn't the check's zero, they were 0.05 V off. The measured values were interpolated or scaled from other doses, and the other elements and quantities are unchecked at this one. Measured with Sr alone, in other stacks: the most negative of five caps of unknown dose (Kirsch et al., Applied Physics Letters, 2008), whose shifts were 0.25 to 0.6 V in size (Sivasubramani et al., VLSI Symposium 2007).", "limits": "There is no silicon channel, gate metal or fixed charge, and the layer was put at the interface by hand. The potentials have no explicit long-range electrostatics. PET-MAD's energies favour large dipoles more than r²SCAN's do, so it probably exaggerates differences between layers. The slab's free faces can set its gap. The melt's height is fixed by an assumed volume for each oxide, which the added thickness mostly repeats.", "note": "This is one small glass. Its step scatters from glass to glass by 0.6 to 1.2 V, depending on the layer, so only the mean of many is a prediction. A state's shares are as the DFT code divides it among the atoms, and another division would give other shares.", "zero_of_the_shifts": "The blank only adds HfO₂ to HfO₂, which should shift nothing, yet its vacuum step lies 0.21 ± 0.05 V from that of the stack with no layer, for an unknown cause. So the zero of these shifts is unsure by about that much, and those from the blank were mostly more negative than the measured ones.", "threshold_shift_of_all_cells_V": {"mean": -0.639, "standard_error": 0.076, "cells": 128, "mean_from_the_stack_with_no_layer": -0.425}, "r2SCAN": {"vacuum_step_hafnia_less_silica_eV": -1.506, "slab_gap_eV": 3.204, "highest_filled_state_shares": {"Si": 0.05, "O": 0.94, "Hf": 0.0, "Sr": 0.01}, "lowest_empty_state_shares": {"Si": 0.0, "O": 0.39, "Hf": 0.61, "Sr": 0.0}, "threshold_shift_V": 0.575, "largest_force_left_eV_per_angstrom": 0.675, "dopants": {"Sr": {"effective_coordination_number": 4.5, "oxygen_bond_angstrom": 2.477, "share_of_its_oxygens_on_Si": 0.62, "share_of_its_oxygens_on_Hf": 0.38}}, "Si_O_Si_bridges": 44, "oxygens_on_one_Si": 8, "O_O_bonds": 0}, "structure_from_the_learned_potentials": {"cell_angstrom": [10.5, 10.5, 28.0], "elements": "Si O Si O O Si Si O Si O O O O Si O Si O O O O Si O Si O O Si Si Si O O O O Si O O Si O O O Si O O O Si O Si O O O O O O O Si Si O O O O O O O Si Si Si O Si O O Si O O O Hf O O O Hf Hf O Hf O O O O O O O O O O Hf O O O Hf O O O Hf O O O O O Hf O O O Hf O Hf O Hf Hf O Hf O O O O O Hf Hf O Hf Hf O O O Hf O Hf Hf O O Hf O O O Hf O Hf Hf Sr Sr O Sr O O Sr O", "tags": "00001100011011111111101000011110101011010100110101001100111000000000110012211121221212212221111111212211222122122122121112221111221221122122211111111111", "positions_angstrom": [[4.75, 7.036, 8.818], [2.42, 5.132, 6.072], [0.911, 1.338, 6.337], [9.968, 1.146, 5.568], [8.853, 3.641, 12.088], [7.341, 5.597, 9.512], [4.015, 5.354, 6.45], [6.361, 6.863, 9.028], [9.177, 10.267, 6.001], [10.249, 8.41, 9.927], [7.866, 1.734, 13.567], [8.077, 5.046, 8.171], [2.388, 4.946, 13.35], [4.277, 0.693, 11.245], [6.421, 4.693, 10.522], [10.236, 9.729, 10.975], [2.782, 4.856, 10.6], [8.493, 6.995, 14.948], [4.541, 0.755, 9.628], [2.25, 8.549, 9.66], [1.536, 4.747, 9.573], [4.184, 5.686, 8.059], [3.144, 8.323, 10.986], [8.884, 2.545, 8.283], [4.571, 6.675, 5.662], [6.017, 2.934, 6.425], [1.333, 4.062, 6.666], [6.268, 1.742, 13.174], [0.989, 9.834, 11.959], [7.108, 5.688, 12.989], [3.862, 9.626, 11.57], [9.097, 10.41, 7.641], [9.548, 4.975, 11.44], [2.568, 8.235, 5.681], [3.359, 1.806, 11.811], [8.727, 3.839, 7.31], [8.93, 9.554, 11.938], [7.139, 1.027, 9.742], [7.56, 3.459, 6.22], [8.466, 5.79, 13.876], [10.188, 4.301, 6.673], [5.937, 3.289, 12.79], [1.618, 2.688, 5.831], [0.97, 7.788, 9.034], [1.129, 6.209, 9.053], [8.998, 2.91, 13.546], [4.386, 8.223, 7.758], [10.358, 2.198, 13.893], [6.209, 0.022, 7.677], [9.948, 0.564, 10.01], [0.701, 8.116, 7.499], [10.209, 9.089, 5.481], [0.278, 4.368, 10.567], [3.063, 5.572, 12.052], [6.171, 10.5, 6.047], [0.667, 1.459, 7.937], [8.615, 5.924, 10.487], [4.667, 5.53, 12.297], [4.388, 7.462, 10.308], [5.818, 1.536, 5.586], [7.659, 10.104, 5.471], [1.819, 3.884, 8.188], [4.148, 8.184, 6.135], [5.887, 1.155, 8.787], [1.2, 8.951, 6.195], [4.926, 4.071, 6.033], [9.696, 1.158, 8.527], [5.078, 9.391, 5.546], [9.741, 5.864, 12.828], [6.061, 4.76, 12.127], [1.77, 10.483, 6.207], [5.759, 2.565, 7.996], [1.278, 7.777, 18.905], [4.278, 2.449, 22.104], [0.278, 9.453, 20.516], [6.764, 4.135, 18.76], [9.101, 2.26, 16.812], [7.881, 0.688, 17.288], [6.944, 7.699, 21.002], [4.241, 5.292, 16.607], [4.28, 5.948, 22.103], [3.135, 0.7, 22.526], [5.592, 1.191, 14.516], [5.577, 7.698, 22.474], [8.93, 9.595, 16.606], [0.28, 5.951, 20.516], [5.528, 9.452, 20.518], [4.19, 4.256, 18.895], [0.325, 4.199, 22.471], [8.054, 2.449, 20.713], [8.056, 5.95, 20.711], [2.794, 4.124, 17.403], [1.405, 4.159, 18.935], [6.983, 5.868, 16.836], [3.81, 2.3, 17.281], [5.353, 5.875, 18.24], [9.313, 0.621, 18.692], [5.787, 0.709, 12.011], [8.384, 4.2, 22.524], [0.366, 6.027, 18.362], [5.525, 2.451, 20.517], [3.136, 7.7, 22.525], [8.562, 4.239, 14.66], [1.381, 0.761, 18.838], [0.275, 2.448, 20.513], [9.529, 2.448, 22.101], [3.133, 4.2, 22.529], [6.42, 9.457, 16.692], [5.575, 4.198, 22.473], [9.532, 9.449, 22.104], [6.449, 0.69, 18.825], [9.529, 5.948, 22.101], [0.328, 0.701, 22.473], [7.922, 4.021, 16.92], [1.693, 4.2, 21.0], [2.806, 9.45, 20.714], [4.662, 10.146, 15.326], [5.528, 5.949, 20.516], [1.055, 9.733, 16.686], [6.823, 7.741, 18.712], [9.476, 7.458, 17.859], [8.386, 0.702, 22.528], [4.28, 9.45, 22.103], [6.943, 0.7, 21.003], [2.864, 0.555, 15.04], [0.011, 9.36, 18.275], [7.843, 7.786, 16.741], [1.517, 5.658, 16.81], [2.803, 2.45, 20.715], [2.807, 5.949, 20.714], [2.324, 0.776, 16.944], [5.576, 0.701, 22.475], [1.692, 0.699, 20.999], [5.29, 9.149, 18.462], [3.994, 10.174, 17.328], [8.055, 9.45, 20.72], [1.694, 7.7, 21.0], [1.33, 2.599, 16.831], [8.386, 7.697, 22.528], [0.327, 7.701, 22.472], [6.942, 4.2, 21.0], [4.252, 7.521, 18.348], [5.388, 2.573, 18.45], [10.495, 2.457, 18.362], [2.958, 6.736, 15.02], [10.188, 10.15, 13.95], [6.642, 2.423, 16.858], [2.207, 2.535, 13.584], [2.607, 7.185, 12.042], [9.48, 4.403, 18.108], [7.069, 9.389, 10.576], [4.494, 8.446, 14.61]]}, "structure_after_r2SCAN": {"cell_angstrom": [10.5, 10.5, 28.0], "elements": "Si O Si O O Si Si O Si O O O O Si O Si O O O O Si O Si O O Si Si Si O O O O Si O O Si O O O Si O O O Si O Si O O O O O O O Si Si O O O O O O O Si Si Si O Si O O Si O O O Hf O O O Hf Hf O Hf O O O O O O O O O O Hf O O O Hf O O O Hf O O O O O Hf O O O Hf O Hf O Hf Hf O Hf O O O O O Hf Hf O Hf Hf O O O Hf O Hf Hf O O Hf O O O Hf O Hf Hf Sr Sr O Sr O O Sr O", "tags": "00001100011011111111101000011110101011010100110101001100111000000000110012211121221212212221111111212211222122122122121112221111221221122122211111111111", "positions_angstrom": [[4.75, 7.036, 8.818], [2.42, 5.132, 6.072], [0.911, 1.338, 6.337], [9.968, 1.146, 5.568], [8.742, 3.51, 12.035], [7.283, 5.548, 9.486], [4.015, 5.354, 6.45], [6.361, 6.863, 9.028], [9.177, 10.267, 6.001], [10.335, 8.514, 9.955], [7.632, 1.604, 13.526], [8.077, 5.046, 8.171], [2.035, 4.72, 13.108], [4.259, 0.561, 11.123], [6.288, 4.608, 10.377], [10.12, 9.81, 11.003], [2.715, 4.806, 10.459], [8.081, 6.951, 14.76], [4.543, 0.561, 9.519], [2.33, 8.399, 9.614], [1.412, 4.732, 9.533], [4.184, 5.686, 8.059], [3.165, 8.189, 10.981], [8.884, 2.545, 8.283], [4.571, 6.675, 5.662], [6.017, 2.934, 6.425], [1.333, 4.062, 6.666], [6.058, 1.573, 13.045], [0.715, 10.162, 12.097], [6.904, 5.609, 12.755], [3.62, 9.601, 11.562], [9.097, 10.41, 7.641], [9.439, 4.86, 11.433], [2.568, 8.235, 5.681], [3.504, 1.797, 11.639], [8.727, 3.839, 7.31], [8.748, 9.462, 11.788], [7.107, 1.062, 9.767], [7.56, 3.459, 6.22], [8.182, 5.732, 13.732], [10.188, 4.301, 6.673], [5.852, 3.129, 12.623], [1.618, 2.688, 5.831], [0.97, 7.788, 9.034], [0.913, 6.187, 9.074], [8.702, 2.848, 13.545], [4.386, 8.223, 7.758], [10.024, 2.143, 13.993], [6.209, 0.022, 7.677], [9.902, 0.638, 10.028], [0.701, 8.116, 7.499], [10.209, 9.089, 5.481], [0.205, 4.268, 10.576], [2.9, 5.387, 11.972], [6.171, 10.5, 6.047], [0.667, 1.459, 7.937], [8.535, 5.835, 10.49], [4.482, 5.312, 12.233], [4.486, 7.463, 10.345], [5.818, 1.536, 5.586], [7.659, 10.104, 5.471], [1.819, 3.884, 8.188], [4.148, 8.184, 6.135], [5.887, 1.155, 8.787], [1.2, 8.951, 6.195], [4.926, 4.071, 6.033], [9.696, 1.158, 8.527], [5.078, 9.391, 5.546], [9.564, 5.763, 12.824], [5.882, 4.601, 11.97], [1.77, 10.483, 6.207], [5.759, 2.565, 7.996], [0.524, 7.784, 18.472], [3.478, 2.442, 21.676], [-0.522, 9.446, 20.088], [5.974, 4.166, 18.371], [8.323, 2.268, 16.445], [7.089, 0.692, 16.852], [6.144, 7.692, 20.573], [3.452, 5.316, 16.184], [3.48, 5.941, 21.675], [2.335, 0.693, 22.098], [5.327, 0.966, 14.336], [4.777, 7.691, 22.045], [8.182, 9.594, 16.198], [-0.52, 5.944, 20.087], [4.728, 9.445, 20.089], [3.401, 4.264, 18.448], [-0.475, 4.192, 22.042], [7.254, 2.442, 20.284], [7.256, 5.943, 20.282], [2.006, 4.118, 16.948], [0.648, 4.175, 18.512], [6.219, 5.873, 16.399], [3.046, 2.302, 16.864], [4.555, 5.881, 17.801], [8.523, 0.6, 18.267], [5.744, 0.463, 11.892], [7.584, 4.193, 22.095], [-0.408, 6.032, 17.953], [4.725, 2.444, 20.089], [2.336, 7.693, 22.097], [8.164, 4.202, 14.514], [0.613, 0.705, 18.389], [-0.525, 2.441, 20.085], [8.73, 2.441, 21.672], [2.334, 4.193, 22.1], [5.674, 9.401, 16.325], [4.776, 4.191, 22.045], [8.732, 9.442, 21.676], [5.669, 0.693, 18.396], [8.729, 5.941, 21.672], [-0.472, 0.694, 22.044], [7.167, 4.045, 16.589], [0.893, 4.193, 20.572], [2.006, 9.443, 20.285], [3.993, 10.082, 14.944], [4.728, 5.942, 20.088], [0.314, 9.745, 16.205], [6.03, 7.71, 18.317], [8.692, 7.493, 17.564], [7.586, 0.694, 22.1], [3.48, 9.443, 21.674], [6.143, 0.693, 20.574], [2.279, 0.6, 14.598], [-0.719, 9.394, 17.846], [7.105, 7.77, 16.407], [0.696, 5.647, 16.38], [2.003, 2.443, 20.287], [2.007, 5.942, 20.285], [1.595, 0.805, 16.445], [4.776, 0.694, 22.047], [0.892, 0.692, 20.57], [4.505, 9.137, 18.049], [3.238, 10.184, 16.912], [7.255, 9.443, 20.291], [0.895, 7.692, 20.571], [0.562, 2.589, 16.48], [7.586, 7.69, 22.099], [-0.473, 7.694, 22.043], [6.142, 4.192, 20.571], [3.46, 7.523, 17.931], [4.605, 2.585, 18.028], [9.727, 2.447, 17.95], [2.14, 6.728, 14.652], [9.548, 10.167, 13.974], [5.877, 2.482, 16.477], [1.51, 2.125, 12.658], [2.522, 7.042, 11.95], [8.711, 4.403, 17.775], [7.046, 9.282, 10.248], [3.811, 8.341, 14.357]]}, "run_times": ["melt and quench of 2 cells with the learned potential PET-MAD, 64 runs (152 atoms): 2,214 to 6,472 s each on 4 vCPUs (AMD EPYC, Intel Xeon).", "r²SCAN relaxation, 128 runs (152 atoms): 79 to 532 s each on 16 vCPUs (AMD EPYC, Intel Xeon).", "HSE06 single point, 4 runs (152 atoms): 392 to 471 s each on 16 vCPUs (AMD EPYC)."]}